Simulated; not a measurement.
{"formula": "Zr2IrAu", "space_group": "Amm2", "property": "plasma frequency and Fermi velocity", "method": {"name": "r²SCAN", "program": "The DFT code and BoltzTraP2 26.3.1", "known_error": "In our tests on 28 metals, its plasma frequencies missed the measured ones by 13% in the median and were mostly too high, most of all in the magnets Fe and FeSn, at 1.7 and 2.6 times the measured."}, "notes": ["BoltzTraP2 interpolated the bands from 1120 irreducible k-points. The sums over the Fermi surface are at 300 K, without spin–orbit coupling. The plasma frequency is Drude's, unscreened. All electrons are taken to have one mean free path λ, which isn't calculated. Correlations that make electrons heavier are left out."], "values": {"plasma_frequency_eV": 3.47, "rms_fermi_velocity_1e5_m_per_s": 3.97, "resistivity_times_mean_free_path_1e-16_ohm_m2": 17.5, "lowest_plasma_frequency_eV": 3.17, "highest_plasma_frequency_eV": 3.75, "resistivity_times_mean_free_path_along_best_axis_1e-16_ohm_m2": 14.8, "resistivity_times_mean_free_path_along_worst_axis_1e-16_ohm_m2": 19.8}, "structure": {"cell": {"a": 4.343, "b": 3.405, "c": 10.467}, "sites": [["Zr", "2a", 0, 0, 0], ["Zr", "2b", 0.5, 0, 0.288], ["Ir", "2a", 0, 0, 0.7433], ["Au", "2b", 0.5, 0, 0.5595]], "relaxed_in": "r²SCAN", "starting_structure": "a calculated one from the Alexandria database"}, "ground_state": {"method": "r²SCAN", "program": "dft", "energy_above_hull_meV_per_atom": 0, "magnetic_order": "none"}, "notes_on_the_results": {"notes": ["The plasma frequency is 3.75 eV along b, 3.46 along a and 3.17 along c, with a root mean square of 3.47. On their own k-mesh, these sums have 0.56 states per eV and atom at the Fermi level.", "The resistivity times λ is 14.8 × 10⁻¹⁶ Ω m² along b, 18.8 along a and 19.8 along c, with a harmonic mean of 17.5."]}, "run_times": {"this_property": ["r²SCAN single point with band energies, 4 runs (4 atoms, 576 k-points): from 14 s (bands at 192 k-points) to 24 s (bands at 320 k-points) on 4 vCPUs (AMD EPYC), summing to 85 s.", "r²SCAN single point with band energies (4 atoms, 576 k-points, bands at 1,120 k-points): 8 s on 16 vCPUs (AMD EPYC).", "BoltzTraP2, band interpolation and Boltzmann transport, 3 runs (4 atoms, 4 bands): from 4 s (192 irreducible k-points) to 8 s (1,120 irreducible k-points) on 4 vCPUs (Intel Xeon), summing to 16 s.", "Together these used 8.9 vCPU-minutes."]}}